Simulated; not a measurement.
{"formula": "Mn(SO4)Cl", "space_group": "C2/c", "property": "altermagnetism and spin splitting", "method": {"name": "r²SCAN+U (U = 1.7 eV on Mn)", "program": "dft", "known_error": "Its classing of a given order agreed with a second analysis for all 137 antiferromagnets in our tests, so it is as sure as the calculated order and structure."}, "notes": ["These values belong to the calculated collinear order, which may well not be the real one, and another order would have others.", "The remaining notes are on the crystal's structure and ground state.", "In our tests on oxides, the gap in r²SCAN with a U missed measured ones by 0.5 eV on average, and was about as often too wide as too narrow.", "r²SCAN+U can choose the wrong magnetic order, or give one to a crystal that really has none."], "structure": {"cell": {"a": 7.58, "b": 7.651, "c": 7.665, "beta": 116.69}, "sites": [["Mn", "4c", 0.25, 0.25, 0], ["S", "4e", 0, 0.0732, 0.25], ["Cl", "4e", 0, 0.591, 0.25], ["O", "8f", 0.0318, 0.1784, 0.1087], ["O", "8f", 0.1787, 0.0417, 0.8493]], "relaxed_in": "r²SCAN+U (U = 1.7 eV on Mn)", "starting_structure": "a calculated one, made by putting other elements into a structure from the Materials Project or the Crystallography Open Database and relaxing it with the learned potential PET-OMat"}, "values": {"is_altermagnet": false, "largest_spin_moment_within_a_sphere_μB": 3.42, "best_other_order_less_best_altermagnet_meV_per_magnetic_atom": -8.4}, "ground_state": {"method": "r²SCAN+U", "program": "dft", "energy_above_hull_meV_per_atom": 14, "magnetic_order": "antiferromagnetic"}, "notes_on_the_results": {"notes": ["In the calculated order, spins are parallel out to 4.00 Å, and opposed in half of the Mn–Mn pairs at 5.39 Å and in half at 5.42 Å. The real crystal's pattern can be another.", "It isn't an altermagnet, since a translation takes one spin's atoms to the other's, which makes the two spins' bands the same at every k-point. Of the orders that were searched, the best altermagnet lies 8.4 meV per Mn higher. That compares the best order of each sort on the structure and k-points of the search's rougher runs, and so leaves out what each gains by relaxing."]}}